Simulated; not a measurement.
{"formula": "LiBa4AuO6", "space_group": "Cmcm", "property": "Mössbauer parameters", "of": {"nucleus": "197Au"}, "method": {"name": "r²SCAN", "program": "dft", "known_error": "Those of linear gold(I) were 11 to 38% too small, and those of square-planar gold(III) up to 1.9 mm/s off, most of all where the measured one is near zero."}, "notes": ["Spin–orbit coupling is left out, which can move the gradients at and beside Au. In our tests it moved some heavy elements' by next to nothing, and Bi's in Bi₂Se₃ by over half.", "The line was fitted to shifts from −1.47 to +2.45 mm/s, so one outside that range may be further off.", "The remaining notes are on the crystal's structure and ground state.", "In our tests on compounds of Rh, Ir, Pd, Pt or Au with oxygen or a halogen, the gap in r²SCAN was typically 30 to 50% narrower than HSE06's, which may itself be too wide."], "values": {"sites": {"Au": {"isomer_shift_mm_per_s": null, "quadrupole_splitting_mm_per_s": 3.35, "Vzz_1e21_V_per_m2": 30.9, "asymmetry": 0.35, "Vzz_axis": "at 89° to its shortest bond (to O)"}}}, "structure": {"cell": {"a": 13.243, "b": 5.752, "c": 11.248}, "sites": [["Li", "4c", 0, 0.4741, 0.25], ["Ba", "8e", 0.3538, 0, 0], ["Ba", "8g", 0.1497, 0.0386, 0.25], ["Au", "4a", 0, 0, 0], ["O", "8e", 0.1531, 0, 0], ["O", "8f", 0, 0.2682, 0.1121], ["O", "8g", 0.1535, 0.5845, 0.25]], "relaxed_in": "r²SCAN", "starting_structure": "a guess, made by putting other elements into another crystal's structure, and relaxing or resizing it with learned potentials"}, "ground_state": {"method": "r²SCAN", "program": "dft", "energy_above_hull_meV_per_atom": 0, "magnetic_order": "none"}, "notes_on_the_results": {"notes": ["The parameters are for atoms at rest. Velocities are for the γ ray of 77.3 keV. The splitting has the sign of eQVzz, for the ground level's tabulated quadrupole moment Q of +547 mb (Stone, IAEA, INDC(NDS)-0833, 2021).", "At Au the isomer shift comes out as +2.46 mm/s.", "By Löwdin's projections in the DFT code, Au's d orbitals hold 9.02 electrons, and dxy + dx²−y² − (dxz + dyz)/2 − dz² is −0.58, with z along the axis of Vzz. These counts move charge from anions to cations, so they compare only between sites with like neighbours, and to about 0.03 electron. A positive imbalance makes Vzz more positive, but uneven p orbitals, which aren't counted, often outweigh it.", "The isomer shift is against a source in Pt, from the density at the nucleus by a straight line that is fitted to the measured shifts of 12 sites. It misses those by nearly a fifth of their range, so the shift isn't given as a value."]}, "run_times": {"this_property": ["r²SCAN single point with electric field gradients (24 atoms, 120 k-points): 30 s on 4 vCPUs (Intel Xeon).", "r²SCAN single point (24 atoms, 120 k-points): 16 s on 16 vCPUs (Intel Xeon).", "Together these used 6.3 vCPU-minutes."]}}